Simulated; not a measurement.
{"formula": "SrAu2O4", "space_group": "I4_1/a", "property": "point defect", "of": {"defect": "interstitial Sr"}, "method": {"name": "HSE06 supercell at one k-point, with the atoms held where r²SCAN left them after a search in PBEsol, and corrected for its size", "program": "VASP 6.6.1, with our DFT code for the band gap and the permittivities, and pydefect 0.10.1 for the correction", "known_error": "This sort of defect wasn't checked systematically, but donors' levels deeper than 0.1 eV were 0.3 eV from measured ones on average, and anion vacancies' 0.5 eV."}, "notes": ["Charges from +2 to 0 were calculated, in a supercell of 70 atoms whose images lie 10.2 Å apart. There, at one mean-value k-point, away from Γ, VASP relaxed 18 defect structures with PBEsol, and then, with r²SCAN, the best at each charge that the defect held. A relaxation stops, often at its first step in the second functional, once it is predicted to gain under 4 meV more in the first or 8 meV in the second, and that gain is counted. One that runs out of steps may have up to 50 meV left. The size correction (after Kumagai and Oba) uses a static permittivity of 8.9 to 10.8 by axis.", "Only its likeliest places were calculated, so a lower one may have been missed. Only the nearest neighbours are listed, so longer bonds may be left out.", "The remaining notes are on the crystal's structure and ground state.", "In our tests on compounds of Rh, Ir, Pd, Pt or Au with oxygen or a halogen, the gap in r²SCAN was typically 30 to 50% narrower than HSE06's, which may itself be too wide.", "With spin–orbit coupling a gap in r²SCAN is usually too narrow, so it needn't be nearer the real one than the gap without."], "caution": "Some of these results are doubtful; see the notes after them.", "values": {"host_band_gap_eV": 3.25, "stable_charges": [2, 0], "further_charges_may_be_stable": true, "transition_levels": [{"charges": "+2/0", "above_valence_band_eV": 1.58, "below_conduction_band_eV": 1.67}]}, "structure": {"origin_choice": 2, "cell": {"a": 6.213, "c": 10.188}, "sites": [["Sr", "4a", 0, 0.25, 0.125], ["Au", "8d", 0, 0, 0.5], ["O", "16f", 0.151, 0.4692, 0.3268]], "relaxed_in": "r²SCAN", "starting_structure": "a measured one from the Crystallography Open Database"}, "ground_state": {"method": "r²SCAN", "program": "our DFT code", "energy_above_hull_meV_per_atom": 0, "magnetic_order": "none"}, "notes_on_the_results": {"notes": ["VASP then ran HSE06 on three of the defect's structures and on the perfect cell, with the atoms held. Those are the states that were stable in r²SCAN or might become so, and the hybrid hasn't tested any other charge. The valence-band top is the perfect cell's highest level, moved by r²SCAN's step from its k-point to the true top, and the gap of 3.3 eV is HSE06's by our DFT code. These values leave out spin–orbit coupling, which narrows the ground state's gap by 0.11 eV.", "As the Fermi level rises through the gap, the defect's charge goes from +2 to 0. (+2/0) lies 1.58 eV above the valence-band top and 1.67 eV below the conduction-band bottom. It takes more than one electron at once (negative U), and there the charge +1 lies 0.78 eV higher. No negative state was found to be stable in the gap.", "Counting from the valence-band top, the study from r²SCAN's energies, in the same gap, has (+2/0) at 1.59 eV.", "At a charge of +2, it has 3 O at 2.27 to 2.46 Å and 1 Sr at 2.72 Å, and one Sr atom has moved 1.4 Å away from it. At a charge of 0, it has 5 O at 2.27 to 2.69 Å, and one Au atom has moved 2.4 Å away from it.", "No run was made at a negative charge, since the search stops where PBEsol shows no level of the defect's own for more electrons, so such a state isn't ruled out. At charges of +2 and 0, seven of the structures began with this Sr exchanged with a nearby Au. Low-lying results were relaxed at neighbouring charges too. The promising ones were relaxed with r²SCAN too, and were to count only where they lay over 0.05 eV below the best other structure. In VASP's runs with r²SCAN, those led to a lower structure than the rest of the search did, by 1.38 eV at 0. At 0 this Sr has taken the place of one Au, and lies 0.56 Å from that site. So the defect is there really Sr on Au's site, with an interstitial Au 2.89 Å away. At 0 that Au has 2 O at 1.96 to 2.01 Å. No barrier between the forms was calculated, so a higher one may persist, with other levels. Not every stable charge has that form, and a level between two forms holds only in equilibrium, since the atoms have to change places. Once this Sr has the site of one Au, and that atom lies about 3.4 Å away or more, the two are taken as separate defects, and aren't counted here. Those may together cost less.", "HSE06 often makes so wide a gap too narrow, by a few tenths of an eV or, in the widest, by over 2 eV, so levels may lie further from one edge or both than is given, and one just inside the true gap may be missed."]}, "run_times": {"this_property": ["Our DFT code, r²SCAN single point (14 atoms, 4×4×4 k-mesh): 8 s on 4 vCPUs (AMD EPYC).", "Our DFT code, HSE06 single point with band energies (14 atoms, 4×4×4 k-mesh, bands at 2 k-points): 44 s on 16 vCPUs (AMD EPYC).", "Our DFT code, r²SCAN single point with band energies (14 atoms, 5×5×5 k-mesh, bands at 4 k-points): 10 s on 4 vCPUs (AMD EPYC).", "Our DFT code, r²SCAN DFPT Γ-point phonons, permittivity and Born charges with their ground state (14 atoms, 75 k-points, further k-points of its own for the field's response): 20 s on 16 vCPUs (AMD EPYC).", "pydefect, finite-size charge corrections, 15 runs: 2 to 3 s each on 4 vCPUs, summing to 34 s.", "Its runs, timed or not, include those on the perfect crystal, and the semilocal search for the defect's structures."]}}